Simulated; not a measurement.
{"formula": "K2NaMoO3F3", "space_group": "P4_2nm", "property": "relaxed structure and formation energy", "method": {"name": "r²SCAN", "program": "dft", "known_error": "On oxides and halides in our tests, it missed measured formation enthalpies by 0.07 eV per atom and volumes by 1% on average. Its competing phases and elements may have used any of our builds. Put on one zero, their energies agreed within 0.13 meV per atom in nine of ten, but about one magnetic run in fifty ended in another state."}, "notes": ["A learned potential took the relaxation's first steps, and DFT finished it. No distortion of lower symmetry was looked for, except any that an order of spins or orbitals brings, so the crystal may be unstable against one.", "The hull is built from a list of measured and predicted phases of these elements, in the same method. Most of those were relaxed by a learned potential and then loosely by DFT, which in a few left the potential's cell as it was.", "In our tests the cohesive energies of 22 transition metals missed by 0.4 eV per atom on average, and a compound carries its elements' errors in proportion.", "A label such as O1 counts that element's sites, in the structure's order.", "The formation energy is relative to bcc K, bcc Na, bcc Mo, O₂ molecules and F₂ molecules.", "The relaxed crystal is itself among the listed phases, one from the Materials Project.", "In a wide-gap oxide of Ti, V, Nb, Ta, Mo or W, the gap in r²SCAN is typically 0 to 15% below the measured edge of absorption, by our tests."], "structure": {"cell": {"a": 5.881, "c": 8.521}, "sites": [["K", "4b", 0, 0.5, 0], ["Na", "2a", 0, 0, 0.2428], ["Mo", "2a", 0, 0, 0.7606], ["O", "2a", 0, 0, 0.9651], ["O", "4c", 0.2128, 0.2128, 0.7191], ["F", "2a", 0, 0, 0.5024], ["F", "4c", 0.2625, 0.2625, 0.2406]], "relaxed_in": "r²SCAN", "before_relaxation": {"source": "a calculated one from the Materials Project", "space_group": "P4_2nm", "cell": {"a": 6.026, "c": 8.673}, "sites": [["K", "4b", 0, 0.5, 0], ["Na", "2a", 0, 0, 0.2471], ["Mo", "2a", 0, 0, 0.7643], ["O", "2a", 0, 0, 0.9693], ["O", "4c", 0.2124, 0.2124, 0.7225], ["F", "2a", 0, 0, 0.5073], ["F", "4c", 0.2638, 0.2638, 0.2449]]}}, "values": {"formation_energy_eV_per_atom": -2.605, "energy_above_hull_meV_per_atom": 57, "cohesive_energy_eV_per_atom": 4.56, "band_gap_eV": 3.34, "gap_is_direct": true, "least_direct_gap_eV": 3.34, "density_g_per_cm3": 3.4, "volume_Å3_per_atom": 14.74, "magnetic_order": "none", "dimensions_of_bonding": 3, "is_polar": true, "nearest_neighbours_Å": {"Mo–O": 1.74, "Mo–F": 1.98, "Na–F": 2.18, "K–O": 2.81}, "neighbours": {"K": "6 O (2 at 2.81, 2 at 2.96 and 2 at 3.19 Å) and 6 F (2 at 2.92, 2 at 2.94 and 2 at 3.04 Å) [KO₆F₆ cuboctahedron]", "Na": "3 F (2 at 2.18 and 1 at 2.21 Å) and 3 O (1 at 2.37 and 2 at 2.40 Å) [NaF₃O₃ octahedron, angles 85 to 95°]", "Mo": "3 O (1 at 1.74 and 2 at 1.81 Å) and 3 F (2 at 1.98 and 1 at 2.20 Å) [MoO₃F₃ octahedron, uneven bonds, angles 79 to 101°]", "O1": "1 Mo at 1.74 Å, 1 Na at 2.37 Å and 4 K at 2.96 Å", "O2": "1 Mo at 1.81 Å, 1 Na at 2.40 Å and 4 K (2 at 2.81 and 2 at 3.19 Å)", "F1 and F2": "1 Mo at 1.98 to 2.20 Å, 1 Na at 2.18 to 2.21 Å and 4 K at 2.92 to 3.04 Å"}, "shortest_distances_of_other_pairs_Å": {"K–Mo": 3.58, "K–Na": 3.6}, "lowest_mixture_of_other_formulas": [{"formula": "K3MoO3F3", "space_group": "R3", "share_of_atoms": 0.667, "formation_energy_eV_per_atom": -2.675, "structure_is_from": "Alexandria"}, {"formula": "Na3MoO3F3", "space_group": "R3", "share_of_atoms": 0.333, "formation_energy_eV_per_atom": -2.636, "structure_is_from": "the Materials Project"}], "energy_above_that_mixture_meV_per_atom": 57}, "notes_on_the_results": {"notes": ["Through its 3 O and 3 F, Na shares corners with 6 Mo. Through its 3 O and 3 F, Mo shares corners with 6 Na. That count leaves out K.", "Another structure of this formula, one from the Materials Project in space group Fmm2, lies 1 meV per atom above the crystal, which counts as a tie, and has nearly the same volume.", "No moments survive from a start with parallel spins.", "The band gap is direct, at M. The valence bands are as high at Γ, to within 0.01 eV."]}, "run_times": {"relaxation_and_ground_state": ["r²SCAN single point, 2 runs (20 atoms): 13 s (150 k-points) and 18 s (36 k-points, spin-polarised) on 4 vCPUs (AMD EPYC).", "r²SCAN relaxation (20 atoms, 36 k-points, 6 steps): 18 s on 4 vCPUs (AMD EPYC).", "r²SCAN single point with band energies, 2 runs (20 atoms, 36 k-points): 8 s (bands at 49 k-points) and 16 s (bands at 65 k-points) on 16 vCPUs.", "Together these used 9.7 vCPU-minutes."]}}